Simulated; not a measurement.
{"formula": "C9H8N2O2S", "space_group": "P2_1", "property": "relaxed structure and formation energy", "method": {"name": "r²SCAN+rVV10", "program": "dft", "known_error": "On molecular and organic crystals with hydrogen in our tests, none with a Hubbard U, it put 14 formation energies 0.1 eV per atom below their measured enthalpies, and made volumes 5% too small, on average. Its competing phases and elements may have used any of our builds. Put on one zero, their energies agreed within 0.13 meV per atom in nine of ten, but about one magnetic run in fifty ended in another state."}, "notes": ["The hull is built from a list of measured and predicted phases of these elements, in the same method. Most of those were relaxed by a learned potential and then loosely by DFT, which in a few left the potential's cell as it was.", "The formation energy leaves out zero-point energy, which matters with so much hydrogen, and in our tests those of compounds rich in N–H bonds lay 0.06 to 0.19 eV per atom below their measured enthalpies.", "The cohesive energy is relative to free atoms, and not to free molecules.", "An organic compound can lie far above the hull and still keep, since its bonds change only over high barriers.", "The groups are judged by their atoms' distances, and leave out bonds to metals.", "A label such as C1 counts that element's sites, in the structure's order.", "The formation energy is relative to graphite, H₂ molecules, O₂ molecules, N₂ molecules and orthorhombic S₈.", "Our list of phases has no other structure of this formula, so none was compared.", "In a crystal of molecules, the gap in r²SCAN+rVV10 was typically 35 to 45% narrower than by G₀W₀ in our tests."], "structure": {"cell": {"a": 9.129, "b": 4.834, "c": 10.002, "beta": 91.36}, "sites": [["C", "2a", 0.0792, 0.0268, 0.2026], ["C", "2a", 0.0877, 0.22, 0.1007], ["C", "2a", 0.1992, 0.8565, 0.2316], ["C", "2a", 0.2145, 0.2439, 0.0265], ["C", "2a", 0.2511, 0.308, 0.4716], ["C", "2a", 0.2704, 0.9816, 0.6227], ["C", "2a", 0.3016, 0.5, 0.3673], ["C", "2a", 0.3269, 0.8779, 0.159], ["C", "2a", 0.3329, 0.072, 0.0561], ["H", "2a", -0.0192, 1.0067, 0.2605], ["H", "2a", -0.0062, 0.3511, 0.0783], ["H", "2a", 0.041, 0.9971, 0.6462], ["H", "2a", 0.2205, 0.3951, 0.9467], ["H", "2a", 0.3365, 0.3812, 0.2803], ["H", "2a", 0.3958, 0.6187, 0.4055], ["H", "2a", 0.4209, 0.7477, 0.1813], ["H", "2a", 0.4322, 0.087, -0.0008], ["O", "2a", 0.1812, 0.6747, 0.3352], ["O", "2a", 0.3491, 0.1348, 0.5321], ["N", "2a", 0.12, 0.2784, 0.5126], ["N", "2a", 0.1337, 0.0776, 0.6083], ["S", "2a", 0.3424, 0.7423, 0.7211]], "relaxed_in": "r²SCAN+rVV10", "before_relaxation": {"source": "a measured one from the Crystallography Open Database", "space_group": "P2_1", "cell": {"a": 9.323, "b": 4.945, "c": 10.205, "beta": 91.39}, "sites": [["C", "2a", 0.093, 0, 0.1955], ["C", "2a", 0.1018, 0.1875, 0.0963], ["C", "2a", 0.2113, 0.8427, 0.2291], ["C", "2a", 0.2285, 0.2147, 0.0283], ["C", "2a", 0.2524, 0.3069, 0.4673], ["C", "2a", 0.2639, 0.9872, 0.6157], ["C", "2a", 0.3086, 0.4991, 0.3681], ["C", "2a", 0.3377, 0.8671, 0.1631], ["C", "2a", 0.344, 0.0574, 0.0618], ["H", "2a", 0.0059, 0.9785, 0.2409], ["H", "2a", 0.0215, 0.2981, 0.0744], ["H", "2a", 0.059, 0.9673, 0.615], ["H", "2a", 0.2347, 0.342, 0.9589], ["H", "2a", 0.3438, 0.4001, 0.2909], ["H", "2a", 0.3883, 0.6082, 0.4062], ["H", "2a", 0.4184, 0.7579, 0.1856], ["H", "2a", 0.4305, 0.0775, 0.0155], ["O", "2a", 0.1908, 0.6663, 0.3323], ["O", "2a", 0.3469, 0.147, 0.5353], ["N", "2a", 0.1224, 0.2655, 0.4945], ["N", "2a", 0.1308, 0.0654, 0.5891], ["S", "2a", 0.33, 0.7549, 0.7157]]}}, "values": {"formation_energy_eV_per_atom": -0.112, "energy_above_hull_meV_per_atom": 295, "cohesive_energy_eV_per_atom": 4.95, "band_gap_eV": 3.73, "gap_is_direct": false, "least_direct_gap_eV": 3.76, "density_g_per_cm3": 1.57, "volume_Å3_per_atom": 10.03, "magnetic_order": "none", "covalent_groups_of_non_metals_per_formula_unit": {"C9H8N2O2S": 1}, "dimensions_of_bonding": 0, "is_polar": true, "nearest_neighbours_Å": {"H–N": 1.01, "C–H": 1.08, "C–N": 1.28, "C–O": 1.36, "C–S": 1.65}, "neighbours": {"C1, C2, C4, C8 and C9": "1 H at 1.08 to 1.09 Å and 2 C at 1.39 to 1.40 Å (C–C–C 119 to 121°)", "C3": "1 O at 1.37 Å and 2 C at 1.39 and 1.40 Å", "C5": "1 N at 1.28 Å, 1 O at 1.36 Å and 1 C at 1.48 Å", "C6": "1 N at 1.34 Å, 1 O at 1.38 Å (N–C–O 104°) and 1 S at 1.65 Å", "C7": "2 H at 1.10 Å (108° apart), 1 O at 1.42 Å and 1 C at 1.48 Å (O–C–C 106°)", "H1, H2, H4, H5, H6, H7 and H8": "1 C at 1.08 to 1.10 Å", "H3": "1 N at 1.01 Å, facing 1 O at 2.21 Å (N–H···O 131°)", "O1 and O2": "2 C at 1.36 to 1.42 Å (106 to 117° apart)", "N1": "1 C at 1.28 Å and 1 N at 1.37 Å (C–N–N 103°)", "N2": "1 H at 1.01 Å, 1 C at 1.34 Å and 1 N at 1.37 Å (C–N–N 113°)", "S": "1 C at 1.65 Å"}, "lowest_mixture_of_other_formulas": [{"formula": "C", "share_of_atoms": 0.409}, {"formula": "(NH4)2SO4", "space_group": "Pna2_1", "share_of_atoms": 0.341, "formation_energy_eV_per_atom": -0.92, "structure_is_from": "the Materials Project"}, {"formula": "(NH4)2S", "space_group": "Fm-3m", "share_of_atoms": 0.25, "formation_energy_eV_per_atom": -0.377, "structure_is_from": "OQMD"}], "energy_above_that_mixture_meV_per_atom": 295}, "measured": ["Measured at 160 K: a = 9.323 Å, b = 4.945 Å, c = 10.205 Å and β = 91.39° (Thamotharan et al., Acta Crystallographica E, 2005; COD 2207254). The relaxed volume is 6.2% smaller. In the measured cell, the relaxed fractional coordinates put every atom but H within 0.20 Å of its measured place, and every H within 0.38 Å. A measured place of H is often rough, above all where it was found with X-rays, which hardly see H and put it too near the atom that it is bonded to.", "Measured: volume 10.69 Å³/atom (160 K, diffraction)."], "notes_on_the_results": {"notes": ["DFT reaches this structure both by itself and after a learned potential has taken the relaxation's first steps. No distortion of lower symmetry was looked for, except any that an order of spins or orbitals brings, so the crystal may be unstable against one.", "Its volume ends 6% smaller than in the measured structure from which it began. The calculation leaves out thermal and zero-point expansion.", "The strongest bonds, judged by their lengths, form separate C₉H₈O₂N₂S groups, and the shortest contact between those is H–O at 2.21 Å. Between atoms other than H it is N–N at 2.96 Å.", "No moments survive from a start with parallel spins.", "The band gap is indirect, from a point near k = (0.5, 0.37, −0.5) to a point near k = (0, 0.36, 0.5). The least direct gap lies at a point near k = (0.17, 0.36, −0.5). Here k is in the reciprocal axes of the conventional cell."]}, "run_times": {"relaxation_and_ground_state": ["The learned potential PET-MAD, first guess at the structure, which DFT may not use (44 atoms): 39 s on 4 vCPUs (AMD EPYC).", "r²SCAN+rVV10 single point, 2 runs (44 atoms, 24 k-points, spin-polarised): 16 to 18 s each on 16 vCPUs (AMD EPYC).", "r²SCAN+rVV10 relaxation, 5 runs (44 atoms): from 13 s (24 k-points, 2 steps) to 53 s (24 k-points, 17 steps) on 16 vCPUs (AMD EPYC), summing to 2.1 min.", "r²SCAN+rVV10 single point with band energies, 2 runs (44 atoms, 24 k-points): 23 s (bands at 47 k-points) and 29 s (bands at 78 k-points) on 16 vCPUs (AMD EPYC).", "Together these used 60 vCPU-minutes."]}}